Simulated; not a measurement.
{"formula": "Pd3PtAu12", "space_group": "P4/mmm", "property": "orbital make-up of the electronic states", "method": {"name": "r²SCAN, with Löwdin's projections of the states", "program": "our DFT code", "known_error": "In our tests on 61 crystals, our DFT code and VASP agreed within 0.05 eV on a centre and 1 point on a share nine times in ten, but another choice of orbitals often changes a share by 10 to 60% of itself, and typically moves a centre by 0.1 eV, or by 0.3 for an early metal's d and 0.7 for a metal's p."}, "notes": ["Our DFT code projects the states on free atoms' orbitals, made orthogonal by Löwdin's method, and our own script averages over energy, so counts and shares are approximate.", "A shell's centre is the mean energy of the middle 80% of its filled states, over all its element's atoms, and its marks are the means around their 10% and 90% points. Its count includes its share of the bonds, so a formally empty shell has one too.", "Energies are from the Fermi level, and states are counted down to −12 eV. A shell may have gaps between its marks, so its centre is a mean and needn't be a level. Weight in a distant band can pull a mark far out, and the centre too.", "Densities of states are of both spins, and are converged to about 5%, except beside narrow peaks and in dips. Those at the Fermi level are averaged over about 0.1 eV, so beside a steep edge they take in its tail.", "These states are calculated without spin–orbit coupling, which would split Au 5d and Pt 5d."], "caution": "Some of these results are doubtful; see the notes after them.", "values": {"filled_shells": {"Pd 4d": {"electrons_per_atom": 9.5, "centre_eV": -2.02, "lower_mark_eV": -4.8, "upper_mark_eV": -0.8}, "Pt 5d": {"electrons_per_atom": 9.3, "centre_eV": -2.23, "lower_mark_eV": -5.4, "upper_mark_eV": -0.7}, "Au 5d": {"electrons_per_atom": 9.7, "centre_eV": -4.1, "lower_mark_eV": -6.0, "upper_mark_eV": -1.7}}, "states_at_the_fermi_level_per_eV_per_atom": 0.35, "mean_states_per_eV_per_atom_in_ranges_from_the_fermi_level": {"−1.5 to 0 eV": 1.16, "−0.3 to 0 eV": 0.33, "0 to 0.3 eV": 0.35, "0 to 1.5 eV": 0.25}, "shares_at_the_fermi_level_percent": {"Au 5d": 31, "Pd 4d": 12, "Pt 5d": 6, "the rest": 50}, "states_at_the_fermi_level_per_eV_per_atom_of_its_element": {"Pd 4d": 0.23, "Pt 5d": 0.34, "Au 5d": 0.15}}, "structure": {"cell": {"a": 4.064, "c": 16.312}, "sites": [["Pd", "1a", 0, 0, 0], ["Pd", "2g", 0, 0, 0.25], ["Pt", "1b", 0, 0, 0.5], ["Au", "1c", 0.5, 0.5, 0], ["Au", "1d", 0.5, 0.5, 0.5], ["Au", "2h", 0.5, 0.5, 0.2495], ["Au", "4i", 0, 0.5, 0.1249], ["Au", "4i", 0, 0.5, 0.3745]], "relaxed_in": "r²SCAN", "starting_structure": "a calculated one from the Alexandria database"}, "ground_state": {"method": "r²SCAN", "program": "our DFT code", "energy_above_hull_meV_per_atom": 13, "magnetic_order": "none"}, "notes_on_the_results": {"notes": ["Within 1.5 eV of the Fermi level the density of states, per eV and atom and averaged over about 0.1 eV, is highest (2.52) at the lower end of that range. Within 1.5 eV of the Fermi level it is lowest (0.17) at +0.75 eV.", "The rest of the states lies in shells that aren't named, such as most elements' outer s, or in no orbital, as between the atoms. At the Fermi level it is so large that the named shells are a poor description. Most metals' empty p shells aren't projected on, so their neighbours' counts and shares take in part of that weight."]}, "run_times": {"this_property": ["Our DFT code, r²SCAN single point with density of states (16 atoms, 243 k-points, 1,024-point k-mesh for the density of states): 72 s on 16 vCPUs (Intel Xeon)."]}}